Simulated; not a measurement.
{"property": "how strain changes a hop's barrier", "host": "quartz-type GeO2", "formula": "GeO2", "defect": "an interstitial Ru", "symbol": "Ru_i", "method": "Plane-wave PAW DFT, in a supercell of 126 sites with one k-point away from Γ, Gaussian smearing of 0.01 eV and no symmetry, at 0 K and without vibrations, dispersion or spin–orbit coupling. The starts are the lowest form and the highest saddle of the lowest path for long-range travel that a search with elastic bands had found in r²SCAN, without strain and with an older build. r²SCAN relaxed the atoms to 0.005 eV/Å without strain, and to 0.01 at each strain of the series. The saddle, to twice those forces, came from a minimum-mode search that tested its curvature and order once but not its ends, and was mostly followed by relaxations across that mode and our own Newton steps along it. HSE06 and PBEsol each moved the atoms again, without strain. Each method has its own lattice and elastic constants, and its cutoff's middle is 570 eV in r²SCAN, 510 eV in HSE06 and 510 eV in PBEsol. Each relaxed cell was searched for lower electronic states, with an open shell's net spin held. A strained one starts from the unstrained structure and magnetic order, so another form may come lower under strain. Dipoles come from the stress less the perfect supercell's, averaged over the defect's own symmetry. Charged formation energies have Kumagai and Oba's correction, with r²SCAN's static permittivity and its slope in the strain. Their dipoles take the band edge's own slope, in place of the program's estimated offset. A barrier is a plain difference of energies.", "known_error": "This kind missed its check against measurements. The main methods missed five measured migration volumes, all small, by 93% of their mean size on average. Only one was in a host with a gap, germanium, where r²SCAN has the right sign but over twice the size. No saddle's anisotropy was checked. A migration volume can depend on the supercell's size, mostly in oxides and Ge. In r²SCAN a larger supercell changed 13 of 77 migration volumes by over 10% and 0.5 Å³, with a median of 19% among those. Ten of them were among the 32 in oxides, and two among the five in Ge.", "definitions": "Strain and stress are positive in tension. The conventional cell's a lies along x and its b in the plane of x and y, and tensors are listed as xx, yy, zz, yz, xz and xy. The elastic dipole is minus the formation energy's slope in the strain, with the atoms' chemical potentials fixed. The relaxation volume is that energy's slope in the pressure, where 1 Å³ is 6.24 meV/GPa. It's the crystal's change of volume at a fixed number of sites. An atom's listed neighbours are only its nearest, and may leave out bonds that are over about a tenth longer. A charged defect's values depend on where its electrons go, and have the Fermi level tied to the valence band's top unless they name the conduction band. Where a strain splits either edge, dipoles and slopes take its mean. The barrier is the saddle's energy over the lowest form's, which needn't lie beside it, and leaves out the defect's formation. The migration dipole is the saddle's less the mean over the lowest form's orientations, and a positive migration volume means that pressure raises the barrier. Under biaxial strain the crystal is a film on the named plane with a free face, and under uniaxial stress a bar along the named direction with free sides, both by linear elasticity. Slopes are for the printed orientation under each equivalent plane or direction. The series takes at each sign the one that lowers the energy most, as if the defect could turn, and does so for the form and the saddle separately, so it gives the easiest copy of this hop, which needn't be enough for long-range travel. The barrier's slopes hold only while a strain splits the lowest form's orientations by less than kT.", "notes": ["By the search, a change of spin on the way could lower the barrier.", "Another saddle on the path lay within 0.15 eV of this one, and could become the highest under strain.", "This charge needn't be the stable one at a given Fermi level.", "Without strain, one such path runs only along one line, or any equivalent one, and the search found none as low that spreads further.", "All the methods share a supercell and k-point that needn't have the host's symmetry. Where an unpaired electron has nearly equal orbitals to choose from, that can pick one or turn the dipole."], "host_crystal": {"space_group": "P3_121", "a_b_c_Å": {"r²SCAN": [4.987, 4.987, 5.675], "HSE06": [5.066, 5.066, 5.698], "PBEsol": [4.989, 4.989, 5.691]}, "volume_per_atom_Å3": {"r²SCAN": 13.58, "HSE06": 14.07, "PBEsol": 13.63}, "bulk_modulus_GPa": {"r²SCAN": 40, "HSE06": 37, "PBEsol": 36}, "elastic_constants_in_r²SCAN_GPa": {"C11": 62, "C12": 24, "C13": 25, "C33": 111, "C44": 34, "C66": 19}, "band_gap_eV": {"r²SCAN": 4.22, "HSE06": 5.51, "PBEsol": 3.38}, "gap_under_pressure_meV_per_GPa": {"r²SCAN": 41.7, "HSE06": 56.0, "PBEsol": 31.1}}, "lowest_form": {"charge": 2, "net_spin_μB": 2, "structure_in_r²SCAN": {"point_group_within_0.04_Å": "2", "in_words": "One Ru lies between the sites, with 4 O at 2.08 to 2.23 Å and 2 Ge at 2.87 Å. The host's other largest moves are O by 0.51 Å, O by 0.50 Å, O by 0.32 Å and O by 0.31 Å. The largest moments, in μB, are 1.76 on Ru.", "nearest_atoms_Å": ["Ru 0.00 0.00 0.00", "O 1.78 0.93 0.52", "O -1.70 -1.08 -0.51", "O -1.16 -0.15 1.90", "O 0.71 0.94 -1.89", "Ge -2.64 -0.59 0.95", "Ge 1.83 2.00 -0.94"]}, "Bader_charges_and_volumes_in_r²SCAN": "Ru +1.21 e and 15.7 Å³; the perfect host's Ge +2.56 e and 7.6 Å³; the perfect host's O -1.28 e and 16.6 Å³", "elastic_dipole_eV": {"r²SCAN": [3.7, -1.4, 1.4, 0.8, 1.3, 4.4], "HSE06": [3.2, -1.4, 0.1, 0.7, 1.1, 3.6], "PBEsol": [3.2, -1.2, 1.0, 0.7, 1.1, 3.8]}, "relaxation_volume_Å3": {"r²SCAN": 4.8, "HSE06": 3.1, "PBEsol": 4.5}, "relaxation_volume_with_the_Fermi_level_at_the_conduction_band_Å3": {"r²SCAN": 18.1, "HSE06": 21.1, "PBEsol": 14.4}}, "saddle": {"charge": 2, "net_spin_μB": 2, "structure_in_r²SCAN": {"point_group_within_0.04_Å": "1", "in_words": "One Ru lies between the sites, with 1 O at 2.00 Å, 4 O at 2.16 to 2.40 Å and 2 Ge at 2.80 to 2.88 Å. One O has 2 Ge at 1.81 to 1.83 Å and 1 Ru at 2.00 Å, and lies 0.46 Å from a site of O, which in the perfect crystal has 2 neighbours at a mean 1.75 Å. The host's other largest moves are O by 0.50 Å, Ge by 0.43 Å, O by 0.37 Å and Ge by 0.31 Å. The largest moments, in μB, are 1.72 on Ru.", "nearest_atoms_Å": ["O -0.81 -0.57 0.13", "Ru 0.81 0.57 -0.13", "Ge -0.11 -2.15 -0.41", "Ge -1.68 0.05 1.62", "O 2.59 1.45 0.73", "O 1.47 -1.40 -0.87", "O -0.56 2.29 -0.78", "O 1.87 1.95 -1.79", "Ge 0.20 2.09 -2.41", "Ge 2.83 2.74 -0.51"]}, "Bader_charges_and_volumes_in_r²SCAN": "Ru +1.20 e and 16.3 Å³; O -1.23 e and 12.8 Å³", "elastic_dipole_eV": {"r²SCAN": [0.3, 1.3, 2.6, -2.9, 1.1, 4.4], "HSE06": [-1.1, 1.0, 1.1, -3.2, 0.6, 4.1], "PBEsol": [-0.1, 0.2, 1.9, -2.4, 1.0, 4.1]}, "relaxation_volume_Å3": {"r²SCAN": 4.4, "HSE06": 0.9, "PBEsol": 1.4}, "relaxation_volume_with_the_Fermi_level_at_the_conduction_band_Å3": {"r²SCAN": 17.8, "HSE06": 18.8, "PBEsol": 11.4}}, "hop": {"largest_moves_between_its_ends": "Ru by (0.3, 0.1, 1.1) Å", "barrier_eV": {"r²SCAN": 0.62, "HSE06": 0.66, "PBEsol": 0.6}, "migration_dipole_eV": {"r²SCAN": [-0.9, 0.2, 1.3, -2.9, 1.1, 4.4], "HSE06": [-1.9, 0.1, 1.0, -3.2, 0.6, 4.1], "PBEsol": [-1.1, -0.8, 0.9, -2.4, 1.0, 4.1]}, "migration_volume_Å3": {"r²SCAN": -0.3, "HSE06": -2.3, "PBEsol": -3.0}, "slopes_of_the_barrier": {"meV_per_%_of_biaxial_strain": {"(0 0 1)": {"r²SCAN": 13, "HSE06": 23, "PBEsol": 24}}, "meV_per_%_of_strain_under_uniaxial_stress": {"[1 0 0]": {"r²SCAN": 12, "HSE06": 25, "PBEsol": 10}, "[1 1 0]": {"r²SCAN": -50, "HSE06": -45, "PBEsol": -40}, "[0 1 0]": {"r²SCAN": 51, "HSE06": 45, "PBEsol": 54}}}, "classical_rates_with_an_assumed_prefactor_of_1e13_per_s": {"at_400_°C": {"log10_of_hops_per_s": {"r²SCAN": 8.4, "HSE06": 8.0, "PBEsol": 8.5}, "factor_at_1_GPa_of_pressure": {"r²SCAN": 1.0, "HSE06": 1.3, "PBEsol": 1.4}, "range_of_the_methods_in_decades": 0.5}}}, "agreement_of_the_methods": "Each of the defect's volumes and slopes has 3 methods. Of the 9 that aren't close to zero, they agree on every sign, and their range is a median 39% of the largest size. With r²SCAN in a supercell of 270 sites with its own shape and k-point, the migration volume is 0.3 Å³ against -0.3, which differs by 5% of the host's volume per atom. Its dipole's components change by up to 0.4 eV and its principal values by 0.5, of at most 5.8. The barrier there is 0.63 eV against 0.62, a change of 2%.", "series_in_r²SCAN": {"hydrostatic_pressure": {"volume_change_%": [-1.5, 0.0, 1.5], "pressure_GPa": [0.62, 0.0, -0.58], "lowest_form": {"mean_distance_from_Ru_to_its_4_nearest_O_Å": [2.153, 2.154, 2.156]}, "saddle": {"mean_distance_from_Ru_to_its_3_nearest_O_Å": [2.119, 2.121, 2.122]}, "barrier_eV": [0.617, 0.617, 0.619]}, "biaxial_strain_on_(0 0 1)": {"strain_%": [-2.0, -1.0, 0.0, 1.0, 2.0], "stress_GPa": [-1.6, -0.77, 0.0, 0.72, 1.4], "volume_change_per_unit_strain": 1.54, "lowest_form": {"mean_distance_from_Ru_to_its_4_nearest_O_Å": [2.153, 2.154, 2.154, 2.156, 2.157]}, "saddle": {"mean_distance_from_Ru_to_its_3_nearest_O_Å": [2.115, 2.118, 2.121, 2.123, 2.128]}, "barrier_eV": [0.599, 0.606, 0.617, 0.631, 0.647]}, "uniaxial_stress_along_[1 0 0]_unless_another_is_named": {"strain_%": [-1.0, 0.0, 1.0], "stress_GPa": [-0.51, 0.0, 0.51], "volume_change_per_unit_strain": 0.52, "lowest_form": {"direction": ["[0 1 0]", null, "[1 0 0]"], "mean_distance_from_Ru_to_its_4_nearest_O_Å": [2.155, 2.154, 2.155]}, "saddle": {"direction": ["[0 1 0]", null, "[1 1 0]"], "mean_distance_from_Ru_to_its_3_nearest_O_Å": [2.123, 2.121, 2.125]}, "barrier_eV": [0.634, 0.617, 0.603]}}, "run_times": ["r²SCAN relaxation and search for lower states of the perfect supercell, in the DFT code (126 atoms): 163 s on 8 vCPUs (AMD EPYC).", "r²SCAN relaxation and search for lower states, in the DFT code (127 atoms): 381 s on 8 vCPUs (AMD EPYC 9755).", "r²SCAN relaxations and searches for lower states under strain of the perfect supercell, in the DFT code, 5 runs (126 atoms): 282 to 510 s each on 8 vCPUs (AMD EPYC).", "r²SCAN relaxations and searches for lower states under strain, in the DFT code (127 atoms): 2,839 s on 8 vCPUs (AMD EPYC 9755).", "r²SCAN saddle search and search for lower states, in the DFT code (127 atoms): 4,241 s on 8 vCPUs (AMD EPYC 9755).", "r²SCAN saddle searches and searches for lower states under strain, in the DFT code (127 atoms): 5,247 s on 8 vCPUs (AMD EPYC 9755).", "HSE06 relaxation and search for lower states of the perfect supercell, in the DFT code (126 atoms): 28 s on one H200.", "HSE06 relaxation and search for lower states, in the DFT code (127 atoms): 36 s on one H100.", "HSE06 saddle search and search for lower states, in the DFT code (127 atoms): 249 s on one H100.", "PBEsol relaxation and search for lower states of the perfect supercell, in the DFT code (126 atoms): 83 s on 8 vCPUs (AMD EPYC).", "PBEsol relaxation and search for lower states, in the DFT code (127 atoms): 295 s on 8 vCPUs (AMD EPYC 9755).", "PBEsol saddle search and search for lower states, in the DFT code (127 atoms): 430 s on 8 vCPUs (AMD EPYC 9755).", "r²SCAN relaxation and search for lower states of the perfect supercell, in the DFT code (270 atoms): 284 s on 32 vCPUs (AMD EPYC 9755).", "r²SCAN relaxation and search for lower states, in the DFT code (271 atoms): 819 s on 32 vCPUs (AMD EPYC 9755).", "r²SCAN saddle search and search for lower states, in the DFT code (271 atoms): 865 s on 32 vCPUs (AMD EPYC 9755)."]}